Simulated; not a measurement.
{"formula": "Sr2PdZn3", "space_group": "Pmm2", "property": "optical response and colour of a metal", "method": {"name": "r²SCAN", "program": "dft", "known_error": "In our tests on 21 metals, its reflectance near 633 nm missed the measured one by 4 percentage points in the median, but by 19 to 28 in copper, TiN and AuAl₂, and in an earlier test by 38 in VN."}, "notes": ["The spectrum is that of independent particles, without local fields or spin–orbit coupling. The free electrons' damping isn't calculated, but taken as 0.1 eV. The transitions between bands are smeared by 0.1 eV, and their lifetimes, which would smooth peaks and dips, are left out.", "The lowest plasmon is taken as the first energy at which ε₁ rises through zero with an ε₂ under 2, or under 5 if that zero is sharp. The strongest peak of energy loss can lie far higher."], "values": {"unscreened_plasma_energy_of_free_electrons_eV": 5.2, "least_unscreened_plasma_energy_over_polarisations_eV": 4.48, "polarisation_of_plasmon_and_onset": "along b", "lowest_plasmon_eV": 6.83, "interband_onset_eV": null, "reflectance_percent": {"450 nm": 64, "550 nm": 64, "633 nm": 61, "650 nm": 61}, "permittivity_at_633_nm": {"ε1": -11, "ε2": 8.1}, "dip_in_reflectance": {"wavelength_nm": 650, "reflectance_percent": 61}, "interband_ε2": {"0.5 eV": 57, "0.75 eV": 36, "1 eV": 25, "1.25 eV": 17, "1.5 eV": 12, "2 eV": 7.3, "3 eV": 4.7, "5 eV": 2.9}, "plasmonic_quality_−ε1/ε2_at_633_nm": 1.3, "colour_CIELAB": {"L*": 84, "a*": -3, "b*": 1, "C*": 3}, "sunlight_absorbed_by_an_opaque_piece_percent": 30, "daylight_through_a_10_nm_film_percent": 40, "width_of_hyperbolic_range_eV": 0.0, "absorption_of_a_small_sphere_in_water_um2_per_um3": {"400 to 700 nm": 30, "700 to 1350 nm": 8.6}, "mean_interband_ε2_from_800_to_2500_nm": 26}, "structure": {"cell": {"a": 4.371, "b": 4.418, "c": 7.654}, "sites": [["Sr", "1a", 0, 0, 0], ["Sr", "1b", 0, 0.5, 0.4797], ["Pd", "1c", 0.5, 0, 0.3213], ["Zn", "1c", 0.5, 0, 0.6533], ["Zn", "1d", 0.5, 0.5, 0.1565], ["Zn", "1d", 0.5, 0.5, 0.8206]], "relaxed_in": "r²SCAN", "starting_structure": "a calculated one from the Alexandria database"}, "ground_state": {"method": "r²SCAN", "program": "dft", "energy_above_hull_meV_per_atom": 10, "magnetic_order": "none"}, "notes_on_the_results": {"notes": ["A reflectance is a flat surface's at normal incidence, and the colour is that of its mirror reflection in daylight. They and ε are means over polarisations. The film is free-standing, and the sunlight is AM1.5G. The sphere is far smaller than the wavelength, and a value for a range is a mean over photon energy. The dip is the lowest clear local minimum from 390 to 750 nm, and its place is only rough.", "The crystal is so anisotropic that the film is calculated from the whole tensor of ε, and not from its mean. The film's value is the daylight that passes through flat grains which are much wider than the wavelength, averaged over all their orientations, for unpolarised light that falls face on. A single crystal 10 nm thick would pass 34 to 46%, depending on its orientation. A film whose grains are far smaller than its thickness would pass 41%, by Bruggeman's effective medium. We haven't tested either model of the grains against a measured film, and grains of a size between them can give a value outside both.", "The free electrons' plasma energy is 5.20 eV (4.5 along a, 5.7 along b and 5.3 along c). The plasmon is given for light polarised along b, where the crystal conducts best. With the transitions between bands, the lowest plasmon lies at 6.83 eV, where that polarisation's ε₁ rises through zero and ε₂, with the free electrons' part, is 1.7. By axis, the lowest plasmons are: none under 8 eV (a zero at 1.83 eV is too damped) along a, 6.83 eV along b and 7.14 eV along c.", "For light polarised along b, the ε₂ of the transitions between bands is already over 1 at 0.3 eV, the lowest energy that is looked at, so no onset is given. A clear window, in which it stays under 1 just above the plasmon, is looked for only where the plasmon lies under 5 eV.", "At 633 nm, by axis, ε is 1.9 + 4.5i along a, −18 + 12i along b and −17 + 7.7i along c. Depending on the polarisation, it reflects 23% along a, 78% along b and 83% along c, a contrast of 60 points.", "Between 0.5 and 5 eV, a small sphere of it in water absorbs with its most prominent peak at 4.03 eV, where its cross-section for each volume is 118 μm² per μm³ and ε is −2.7 + 2.7i for the polarisation that absorbs most. The sphere's plasmon needs ε₁ near −3.5 and a small ε₂.", "From 4.24 eV to 6.54 eV, ε₁ is negative for one polarisation and positive for another, and that is the widest of several such stretches. But to count as hyperbolic it has to be larger in size than ε₂ in both, and no such range is 0.05 eV wide. Within that stretch it comes nearest at 4.60 eV, where ε is 1.2 + 3.5i along a, −1.8 + 2.3i along b and −1.5 + 2.6i along c."]}, "run_times": {"this_property": ["r²SCAN single point with independent-particle optics (6 atoms, 392 k-points, 196-point k-mesh for the optics, 96 bands, k·p interpolation between the k-points): 68 s on 4 vCPUs (AMD EPYC)."]}}